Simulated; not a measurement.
{"formula": "PbBi2RuO8", "space_group": "P2/m", "property": "relaxed structure and formation energy", "method": {"name": "r²SCAN", "program": "dft", "known_error": "On oxides and halides in our tests, it missed measured formation enthalpies by 0.07 eV per atom and volumes by 1% on average. Its competing phases and elements may have used any of our builds. Put on one zero, their energies agreed within 0.13 meV per atom in nine of ten, but about one magnetic run in fifty ended in another state."}, "notes": ["The hull is built from a list of measured and predicted phases of these elements, in the same method. Most of those were relaxed by a learned potential and then loosely by DFT, which in a few left the potential's cell as it was.", "In our tests the cohesive energies of 22 transition metals missed by 0.4 eV per atom on average, and a compound carries its elements' errors in proportion.", "Without spin–orbit coupling, which lowers free atoms of Tl, Pb, Bi and Po, the cohesive energy is too high.", "The states at the Fermi level are averaged over about 0.1 eV.", "A label such as O1 counts that element's sites, in the structure's order.", "The formation energy is relative to fcc Pb, rhombohedral Bi, hcp Ru and O₂ molecules.", "Our list of phases has no other structure of this formula, so none was compared."], "caution": "Some of these results are doubtful; see the notes after them.", "structure": {"cell": {"a": 5.054, "b": 6.63, "c": 5.166, "beta": 91.21}, "sites": [["Pb", "1a", 0, 0, 0], ["Bi", "2l", 0.5, 0.2528, 0.5], ["Ru", "1b", 0, 0.5, 0], ["O", "2m", 0.3375, 0, 0.7063], ["O", "2n", 0.2872, 0.5, 0.8105], ["O", "4o", 0.1488, 0.2689, 0.2075]], "relaxed_in": "r²SCAN", "before_relaxation": {"source": "a calculated one from the Alexandria database", "space_group": "P2/m", "cell": {"a": 5.149, "b": 6.76, "c": 5.175, "beta": 90.82}, "sites": [["Pb", "1a", 0, 0, 0], ["Bi", "2l", 0.5, 0.2532, 0.5], ["Ru", "1b", 0, 0.5, 0], ["O", "2m", 0.3293, 0, 0.7022], ["O", "2n", 0.2784, 0.5, 0.7856], ["O", "4o", 0.1584, 0.2742, 0.1999]]}}, "values": {"formation_energy_eV_per_atom": -1.041, "energy_above_hull_meV_per_atom": 77, "cohesive_energy_eV_per_atom": 4.07, "band_gap_eV": 0.0, "states_at_fermi_level_per_eV_per_atom": 0.11, "unenhanced_sommerfeld_coefficient_mJ_per_K2_per_mol_of_atoms": 0.26, "density_g_per_cm3": 8.2, "volume_Å3_per_atom": 14.42, "magnetic_order": "none", "formation_energy_with_spin_orbit_eV_per_atom": -0.942, "band_gap_with_spin_orbit_eV": 0.0, "states_at_fermi_level_with_spin_orbit_per_eV_per_atom": 0.11, "dimensions_of_bonding": 3, "is_polar": false, "nearest_neighbours_Å": {"Ru–O": 1.77, "Bi–O": 2.16, "Pb–O": 2.2}, "neighbours": {"Pb": "6 O (4 at 2.20 and 2 at 2.31 Å) [PbO₆ octahedron, angles 72 to 108°]", "Bi": "6 O (2 at 2.16, 2 at 2.31 and 2 at 2.55 Å) and 2 Bi at 3.28 and 3.35 Å", "Ru": "6 O (2 at 1.77 and 4 at 2.01 Å, the nearest two 180° apart) [RuO₆ octahedron, uneven bonds, angles 80 to 100°]", "O1": "2 Bi at 2.16 Å and 1 Pb at 2.31 Å", "O2": "1 Ru at 1.77 Å and 2 Bi at 2.55 Å", "O3": "1 Ru at 2.01 Å, 1 Pb at 2.20 Å and 1 Bi at 2.31 Å"}, "shortest_distances_of_other_pairs_Å": {"Pb–Ru": 3.31, "Bi–Ru": 3.93, "Pb–Bi": 3.95}, "lowest_mixture_of_other_formulas": [{"formula": "Bi2RuO6", "space_group": "C2/m", "share_of_atoms": 0.477, "formation_energy_eV_per_atom": -1.168, "structure_is_by_analogy": true}, {"formula": "Pb2Bi2O7", "space_group": "Fdd2", "share_of_atoms": 0.333, "formation_energy_eV_per_atom": -1.13, "structure_is_by_analogy": true}, {"formula": "Pb3Ru4O13", "space_group": "Pmma", "share_of_atoms": 0.151, "formation_energy_eV_per_atom": -1.2, "structure_is_by_analogy": true}, {"formula": "O2", "space_group": "C2/m", "share_of_atoms": 0.038, "formation_energy_eV_per_atom": -0.028, "structure_is_from": "the Materials Project"}], "energy_above_that_mixture_meV_per_atom": 77}, "notes_on_the_results": {"notes": ["DFT reaches this structure both by itself and after a learned potential has taken the relaxation's first steps. No distortion of lower symmetry was looked for, except any that an order of spins or orbitals brings, so the crystal may be unstable against one.", "The values with spin–orbit coupling rest on a further run, with no atom moved. All the others leave it out. In our tests on four compounds of Pb, formation energies lay 0.12 eV per atom below measured enthalpies on average without the coupling, and 0.03 below with it. The coupling's change in the states at the Fermi level is only rough, above all near a band's edge, since its tetrahedra aren't corrected for the bands' curvature. The states vary steeply with energy near the Fermi level, so their average can be far from the density at that level itself.", "Through its 6 O, Pb shares edges with 2 Ru, and corners with 8 Bi. Through its 6 O, Bi shares edges with 2 Bi, and corners with 4 Pb and 4 Ru. Through its 6 O, Ru shares edges with 2 Pb, and corners with 8 Bi.", "No lower state came from starting with parallel or opposed spins.", "It has no gap, as the valence and conduction bands overlap, by at least 0.38 eV.", "With spin–orbit coupling it has no gap, as the valence and conduction bands overlap by at least 0.38 eV. Without it there is none, as they overlap by at least 0.38 eV. The two overlaps come from different k-points, so a change in them needn't all be the coupling's.", "Its bands, in r²SCAN, touch or overlap only slightly, and that functional can close a real gap."]}, "run_times": {"relaxation_and_ground_state": ["The learned potential PET-MAD, first guess at the structure, which DFT may not use (12 atoms): 17 s on 4 vCPUs (Intel Xeon).", "r²SCAN single point, 8 runs (12 atoms): from 9 s (96 k-points, light settings) to 31 s (96 k-points, spin-polarised, light settings) on 4 vCPUs (Intel Xeon), summing to 2.9 min.", "r²SCAN single point, 5 runs: from 7 s (24 atoms, 60 k-points, spin-polarised, light settings) to 14 s (12 atoms, 490 k-points) on 16 vCPUs (Intel Xeon), summing to 54 s.", "r²SCAN relaxation, 2 runs (12 atoms): 13 s (96 k-points, 7 steps) and 21 s (216 k-points, 9 steps) on 16 vCPUs (Intel Xeon).", "r²SCAN single point with band energies, 3 runs (12 atoms, 240 k-points): from 8 s (bands at 24 k-points) to 56 s (bands at 1,213 k-points) on 16 vCPUs (Intel Xeon), summing to 74 s.", "r²SCAN single point with band energies (12 atoms, 240 k-points, bands at 19 k-points): 45 s on 4 vCPUs (Intel Xeon).", "r²SCAN single point with density of states (12 atoms, 108 k-points, 864-point k-mesh for the density of states): 12 s on 16 vCPUs (Intel Xeon).", "r²SCAN+SOC single point with density of states (12 atoms, 108 k-points, 864-point k-mesh for the density of states): 54 s on 16 vCPUs (Intel Xeon).", "r²SCAN+SOC single point with band energies (12 atoms, 108 k-points, bands at 13 k-points): 12 s on 16 vCPUs (Intel Xeon).", "Together these used 80 vCPU-minutes."]}}